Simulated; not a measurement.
{"formula": "CaPd2Sb2", "space_group": "P4/nmm", "property": "orbital make-up of the electronic states", "method": {"name": "r²SCAN, with Löwdin's projections of the states", "program": "our DFT code", "known_error": "In our tests on 61 crystals, our DFT code and VASP agreed within 0.05 eV on a centre and 1 point on a share nine times in ten, but another choice of orbitals often changes a share by 10 to 60% of itself, and typically moves a centre by 0.1 eV, or by 0.3 for an early metal's d and 0.7 for a metal's p."}, "notes": ["Our DFT code projects the states on free atoms' orbitals, made orthogonal by Löwdin's method, and our own script averages over energy, so counts and shares are approximate.", "A shell's centre is the mean energy of the middle 80% of its filled states, over all its element's atoms, and its marks are the means around their 10% and 90% points. Its count includes its share of the bonds, so a formally empty shell has one too.", "Energies are from the Fermi level, and states are counted down to −12 eV, or −17 for Sb 5s and Sb 5p. A shell may have gaps between its marks, so its centre is a mean and needn't be a level. Weight in a distant band can pull a mark far out, and the centre too.", "Densities of states are of both spins, and are converged to about 5%, except beside narrow peaks and in dips. Those at the Fermi level are averaged over about 0.1 eV, so beside a steep edge they take in its tail.", "The rest of the states lies in shells that aren't named, such as most elements' outer s, or in no orbital, as between the atoms. Most metals' empty p shells aren't projected on, so their neighbours' counts and shares take in part of that weight.", "The empty d shell of Ca is projected on for the shares, and not for the counts.", "The d shell of Ca is wide enough to take in part of the neighbours' states, so its weight at the Fermi level can be too high.", "These states are calculated without spin–orbit coupling, which would split Sb 5p."], "caution": "The crystal's structure or ground state is in some doubt; see the notes after the results.", "values": {"filled_shells": {"Pd 4d": {"electrons_per_atom": 9.4, "centre_eV": -3.39, "lower_mark_eV": -4.9, "upper_mark_eV": -1.7}, "Sb 5s": {"electrons_per_atom": 1.7, "centre_eV": -9.67, "lower_mark_eV": -11.4, "upper_mark_eV": -3.2}, "Sb 5p": {"electrons_per_atom": 3.7, "centre_eV": -3.43, "lower_mark_eV": -5.8, "upper_mark_eV": -0.6}}, "states_at_the_fermi_level_per_eV_per_atom": 0.42, "mean_states_per_eV_per_atom_in_ranges_from_the_fermi_level": {"−1.5 to 0 eV": 0.55, "−0.3 to 0 eV": 0.5, "0 to 0.3 eV": 0.36, "0 to 1.5 eV": 0.33}, "shares_at_the_fermi_level_percent": {"Sb 5p": 45, "Pd 4d": 27, "Ca 3d": 14, "Sb 5s": 5, "the rest": 9}, "states_at_the_fermi_level_per_eV_per_atom_of_its_element": {"Ca 3d": 0.28, "Pd 4d": 0.28, "Sb 5s": 0.056, "Sb 5p": 0.47}}, "structure": {"origin_choice": 2, "cell": {"a": 4.559, "c": 10.885}, "sites": [["Ca", "2c", 0.25, 0.25, 0.2335], ["Pd", "2a", 0.75, 0.25, 0], ["Pd", "2c", 0.25, 0.25, 0.6325], ["Sb", "2b", 0.75, 0.25, 0.5], ["Sb", "2c", 0.25, 0.25, 0.8705]], "relaxed_in": "r²SCAN", "starting_structure": "a calculated one from the Alexandria database"}, "ground_state": {"method": "r²SCAN", "program": "our DFT code", "energy_above_hull_meV_per_atom": 29, "magnetic_order": "none"}, "notes_on_the_results": {"notes": ["Within 1.5 eV of the Fermi level the density of states, per eV and atom and averaged over about 0.1 eV, is highest (0.72) at −1.00 eV. Within 1.5 eV of the Fermi level it is lowest (0.19) at the upper end of that range.", "The remaining notes are on the crystal's structure and ground state.", "Learned potentials relaxed some other structures of this formula and put them higher, and DFT didn't calculate them, so one may still be lower."]}, "run_times": {"this_property": ["Our DFT code, r²SCAN single point with density of states, 2 runs (10 atoms, 256 k-points, 1,350-point k-mesh for the density of states): 20 to 21 s each on 16 vCPUs (AMD EPYC).", "Of these, the runs added for the analysis of the shells (methods run: r²SCAN) used 5.6 vCPU-minutes.", "Of these, the runs added for the analysis of the Fermi level (methods run: r²SCAN) used 5.3 vCPU-minutes.", "A calculation may also rest on runs that weren't added for it."]}}